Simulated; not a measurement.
{"formula": "Ca4In2N", "space_group": "I4_1/amd", "property": "electron–phonon coupling and superconductivity", "method": {"name": "Harmonic phonons and their coupling to the electrons by linear response in r²SCAN, without spin–orbit coupling, and then the isotropic Eliashberg equations, with an assumed μ* of 0.13, the conventional value (arXiv:cond-mat/9604124), which we take at the phonons' root mean square energy", "program": "dft", "known_error": "In our tests on 39 superconductors it gave 0.3 to 5.5 times the measured transition temperature, and typically 1.3 times, on 20 its λ was typically 1.5 times the value inferred from experiment, and a few metals that hardly superconduct, or don't, got transitions of up to 12 K."}, "notes": ["The mesh of phonons stands for a supercell 15 Å wide. The electrons' smearing of 0.4 eV, with which the phonons were calculated, can hide a weak charge-density wave. For the sums over the Fermi surface, the phonons and their coupling were interpolated onto a much denser mesh.", "A transition temperature of zero means that none was found down to 0.1 K."], "caution": "Some of these results are doubtful; see the notes after them.", "structure": {"origin_choice": 2, "cell": {"a": 4.9, "c": 28.987}, "sites": [["Ca", "8e", 0, 0.25, 0.1242], ["Ca", "8e", 0, 0.25, 0.7939], ["In", "8e", 0, 0.25, 0.2847], ["N", "4a", 0, 0.75, 0.125]], "relaxed_in": "r²SCAN", "starting_structure": "a calculated one from the Materials Project"}, "values": {"electron_phonon_coupling_lambda": 0.23, "lambda_by_the_element_that_moves": {"Ca": 0.1, "In": 0.12, "N": 0.01}, "three_lowest_branches_share_of_lambda_percent": 16, "most_strongly_coupled_share_of_the_zone_that_gives_half_of_lambda_percent": 32, "superconducting_temperature_K": 0.0, "superconducting_temperature_at_other_mu_star_K": {"0.10": 0, "0.16": 0}, "superconducting_temperature_anisotropic_K": 0.0, "sommerfeld_coefficient_with_phonon_enhancement_mJ_per_K2_per_mol_of_formula_units": 6.3, "states_of_both_spins_at_fermi_level_per_eV_per_atom": 0.31, "plasma_energy_eV": 2.6, "root_mean_square_fermi_speed_1e6_m_per_s": 0.45, "coupling_weighted_logarithmic_mean_phonon_energy_meV": 13, "coupling_weighted_root_mean_square_phonon_energy_meV": 18, "lambda_times_mean_square_phonon_energy_meV2": 72, "phonon_energy_below_which_half_of_lambda_lies_meV": 11, "highest_phonon_energy_meV": 53}, "ground_state": {"method": "r²SCAN", "program": "dft", "energy_above_hull_meV_per_atom": 0, "magnetic_order": "none"}, "notes_on_the_results": {"notes": ["The density of states is averaged over much less than 0.1 eV, and a mean over that range differs from it.", "With an eighth of the points on the mesh for the Fermi surface, λ comes out 17% higher. That is usually mostly the coarser mesh's own error, and no error bar. The full mesh's density of states is within 3% of the converged one. The phonons' own mesh wasn't refined. The phonons were calculated directly at none of the wavevectors that would double the primitive cell, so an instability there could be missed."]}, "run_times": {"this_property": ["r²SCAN single point, 2 runs (14 atoms): 9 s (25 k-points) and 24 s (256 k-points) on 4 vCPUs (AMD EPYC).", "r²SCAN relaxation (14 atoms, 128 k-points, 3 steps): 10 s on 16 vCPUs (AMD EPYC).", "r²SCAN DFPT electron–phonon coupling with its ground state, Boltzmann resistivity and Eliashberg equations (14 atoms, 72 k-points, 9-point q-mesh, 1,944-point fine k- and q-mesh): 2.2 h on 60 vCPUs (Intel Xeon).", "Together these used 131 vCPU-hours."]}}